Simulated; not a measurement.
{"formula": "W3MoTe8", "space_group": "P-6m2", "property": "relaxed structure and formation energy", "method": {"name": "r²SCAN+rVV10", "program": "our DFT code", "known_error": "On layered crystals in our tests, it missed measured formation enthalpies by 0.08 eV per atom and volumes by 1.9% on average. Its competing phases and elements may have used any of our builds. Put on one zero, their energies agreed within 0.13 meV per atom in nine of ten, but about one magnetic run in fifty ended in another state."}, "notes": ["A learned potential took the relaxation's first steps, and DFT finished it. No distortion of lower symmetry was looked for, except any that an order of spins or orbitals brings, so the crystal may be unstable against one.", "The values with spin–orbit coupling rest on a further run, with no atom moved. All the others leave it out. In our tests on six compounds, our DFT code and VASP differed by 0.01 eV per atom on average in the coupling's effect on the formation energy.", "The hull is built from a list of measured and predicted phases of these elements, in the same method. Most of those were relaxed by a learned potential and then loosely by DFT, which in a few left the potential's cell as it was.", "In our tests the cohesive energies of 22 transition metals missed by 0.4 eV per atom on average, and a compound carries its elements' errors in proportion.", "A label such as W1 counts that element's sites, in the structure's order.", "The formation energy is relative to bcc W, bcc Mo and trigonal Te.", "Without spin–orbit coupling, a narrow gap in r²SCAN+rVV10 of a compound of Sb, Te, Hg or Tl can be too wide as well as too narrow.", "With spin–orbit coupling a gap in r²SCAN+rVV10 is usually too narrow, so it needn't be nearer the real one than the gap without."], "values": {"formation_energy_eV_per_atom": -0.14, "energy_above_hull_meV_per_atom": 23, "cohesive_energy_eV_per_atom": 4.41, "band_gap_eV": 0.92, "gap_is_direct": false, "least_direct_gap_eV": 0.94, "density_g_per_cm3": 8.99, "volume_Å3_per_atom": 25.69, "magnetic_order": "none", "formation_energy_with_spin_orbit_eV_per_atom": -0.115, "band_gap_with_spin_orbit_eV": 0.7, "least_direct_gap_with_spin_orbit_eV": 0.72, "dimensions_of_bonding": 2, "is_polar": false, "nearest_neighbours_Å": {"Mo–Te": 2.72, "W–Te": 2.72}, "neighbours": {"W1 and W2": "6 Te at 2.72 Å and 6 W at 3.54 Å [WTe₆ trigonal prism]", "Mo": "6 Te at 2.72 Å [MoTe₆ trigonal prism]", "Te1, Te2 and Te3": "3 W at 2.72 Å", "Te4": "3 Mo at 2.72 Å"}, "shortest_distances_of_other_pairs_Å": {"Mo–Mo": 3.54}, "lowest_mixture_of_other_formulas": [{"formula": "WTe2", "space_group": "Pmn2_1", "share_of_atoms": 0.75, "formation_energy_eV_per_atom": -0.115, "structure_is_from": "the Materials Project"}, {"formula": "MoTe2", "space_group": "P6_3/mmc", "share_of_atoms": 0.25, "formation_energy_eV_per_atom": -0.306, "structure_is_from": "the Materials Project"}], "energy_above_that_mixture_meV_per_atom": 23}, "structure": {"cell": {"a": 3.54, "c": 28.406}, "sites": [["W", "1a", 0, 0, 0], ["W", "2h", "1/3", "2/3", 0.2501], ["Mo", "1b", 0, 0, 0.5], ["Te", "2g", 0, 0, 0.1868], ["Te", "2g", 0, 0, 0.3134], ["Te", "2h", "1/3", "2/3", 0.0633], ["Te", "2h", "1/3", "2/3", 0.4368]], "relaxed_in": "r²SCAN+rVV10", "before_relaxation": {"source": "a calculated one from the Alexandria database", "space_group": "P-6m2", "cell": {"a": 3.556, "c": 29.833}, "sites": [["W", "1a", 0, 0, 0], ["W", "2h", "1/3", "2/3", 0.2507], ["Mo", "1b", 0, 0, 0.5], ["Te", "2g", 0, 0, 0.1897], ["Te", "2g", 0, 0, 0.3117], ["Te", "2h", "1/3", "2/3", 0.061], ["Te", "2h", "1/3", "2/3", 0.4393]]}}, "notes_on_the_results": {"notes": ["Through its 6 Te, each W shares edges with 6 W. Through its 6 Te, Mo shares edges with 6 Mo.", "The strongest bonds, judged by their lengths, form layers, and the shortest contact between those is Te–Te at 4.06 Å.", "No other structure of this formula was found to lie lower.", "No moments survive from a start with parallel spins.", "The band gap is indirect, from K to a point near k = (0.2, 0.2, 0). The least direct gap lies at K. Here k is in the reciprocal axes of the conventional cell."]}, "run_times": {"relaxation_and_ground_state": ["The learned potential PET-MAD, first guess at the structure, which DFT may not use (12 atoms): 13 s on 4 vCPUs (AMD EPYC).", "Our DFT code, r²SCAN+rVV10 single point, 2 runs (12 atoms, 49 k-points): 10 s and 22 s (spin-polarised) on 4 vCPUs (AMD EPYC).", "Our DFT code, r²SCAN+rVV10 relaxation (12 atoms, 49 k-points, 7 steps): 29 s on 4 vCPUs (AMD EPYC).", "Our DFT code, r²SCAN+rVV10 relaxation (12 atoms, 242 k-points, 2 steps): 14 s on 16 vCPUs (AMD EPYC).", "Our DFT code, r²SCAN+rVV10 single point with band energies (12 atoms, 162 k-points, bands at 61 k-points): 18 s on 16 vCPUs (AMD EPYC).", "Our DFT code, r²SCAN+rVV10 single point with band energies (12 atoms, 162 k-points, bands at 14 k-points): 26 s on 4 vCPUs (AMD EPYC).", "Our DFT code, r²SCAN+rVV10+SOC single point with band energies, 2 runs (12 atoms, 49 k-points): 21 s (bands at 9 k-points) and 21 s (with a search for the band edges over many further k-points) on 16 vCPUs (AMD EPYC).", "Together these used 26 vCPU-minutes."]}}